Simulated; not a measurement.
{"formula": "Zr2Cu2Zn", "space_group": "P4/mbm", "property": "relaxed structure and formation energy", "method": {"name": "r²SCAN", "program": "dft", "known_error": "On alloys and other crystals with few anions or none in our tests, it missed measured formation enthalpies by 0.05 eV per atom and volumes by 1.5% on average. Its competing phases and elements may have used any of our builds. Put on one zero, their energies agreed within 0.13 meV per atom in nine of ten, but about one magnetic run in fifty ended in another state."}, "notes": ["A learned potential took the relaxation's first steps, and DFT finished it. No distortion of lower symmetry was looked for, except any that an order of spins or orbitals brings, so the crystal may be unstable against one.", "The hull is built from a list of measured and predicted phases of these elements, in the same method. Most of those were relaxed by a learned potential and then loosely by DFT, which in a few left the potential's cell as it was.", "In our tests the cohesive energies of 22 transition metals missed by 0.4 eV per atom on average, and a compound carries its elements' errors in proportion.", "The states at the Fermi level are averaged over about 0.1 eV.", "The formation energy is relative to ω-Zr (lower in r²SCAN than its usual form), fcc Cu and hcp Zn.", "Our list of phases has no other structure of this formula, so none was compared."], "values": {"formation_energy_eV_per_atom": -0.192, "energy_above_hull_meV_per_atom": 51, "cohesive_energy_eV_per_atom": 4.32, "band_gap_eV": 0.0, "states_at_fermi_level_per_eV_per_atom": 0.83, "unenhanced_sommerfeld_coefficient_mJ_per_K2_per_mol_of_atoms": 1.95, "density_g_per_cm3": 7.37, "volume_Å3_per_atom": 16.9, "magnetic_order": "none", "dimensions_of_bonding": 3, "is_polar": false, "nearest_neighbours_Å": {"Cu–Cu": 2.47, "Zr–Cu": 2.65, "Cu–Zn": 2.72}, "neighbours": {"Zr": "6 Cu (2 at 2.65 and 4 at 2.74 Å), 4 Zn at 3.11 Å and 1 Zr at 3.35 Å", "Cu": "1 Cu at 2.47 Å, 6 Zr (2 at 2.65 and 4 at 2.74 Å) and 2 Zn at 2.72 Å", "Zn": "4 Cu at 2.72 Å and 8 Zr at 3.11 Å"}, "shortest_distances_of_other_pairs_Å": {"Zn–Zn": 3.55}, "lowest_mixture_of_other_formulas": [{"formula": "Zr7Cu10", "space_group": "Cmce", "share_of_atoms": 0.567, "formation_energy_eV_per_atom": -0.183, "structure_is_from": "the Materials Project"}, {"formula": "Zr3Cu2Zn4", "space_group": "P-6", "share_of_atoms": 0.3, "formation_energy_eV_per_atom": -0.321, "structure_is_from": "our own calculations"}, {"formula": "ZrZn", "space_group": "Pm-3m", "share_of_atoms": 0.133, "formation_energy_eV_per_atom": -0.322, "structure_is_from": "the Materials Project"}], "energy_above_that_mixture_meV_per_atom": 51}, "structure": {"cell": {"a": 6.895, "c": 3.554}, "sites": [["Zr", "4g", 0.1717, 0.6717, 0], ["Cu", "4h", 0.3732, 0.8732, 0.5], ["Zn", "2b", 0, 0, 0.5]], "relaxed_in": "r²SCAN", "before_relaxation": {"source": "a calculated one from the Alexandria database", "space_group": "P4/mbm", "cell": {"a": 6.979, "c": 3.556}, "sites": [["Zr", "4g", 0.1725, 0.6725, 0], ["Cu", "4h", 0.3736, 0.8736, 0.5], ["Zn", "2b", 0, 0, 0.5]]}}, "notes_on_the_results": {"notes": ["No lower state came from starting with parallel or opposed spins."]}, "run_times": {"relaxation_and_ground_state": ["The learned potential PET-MAD, first guess at the structure, which DFT may not use (10 atoms): 13 s on 4 vCPUs (AMD EPYC).", "r²SCAN single point, 11 runs: from 7 s (10 atoms, 192 k-points, light settings) to 37 s (20 atoms, 96 k-points, spin-polarised, light settings) on 4 vCPUs (AMD EPYC), summing to 3.4 min.", "r²SCAN single point (20 atoms, 96 k-points, spin-polarised, light settings): 11 s on 16 vCPUs (AMD EPYC).", "r²SCAN relaxation (10 atoms, 216 k-points, 8 steps): 30 s on 4 vCPUs (AMD EPYC).", "r²SCAN single point with band energies (10 atoms, 252 k-points, bands at 148 k-points): 9 s on 16 vCPUs (AMD EPYC).", "Together these used 22 vCPU-minutes."]}}